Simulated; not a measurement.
{"formula": "Ca5Mg2Ga2", "space_group": "Cmce", "property": "Bader charges", "method": {"name": "r²SCAN, with Bader's analysis of the density", "program": "our DFT code", "known_error": "In our tests on over 100 crystals, our DFT code's and VASP's mean charges of an element differed by 0.01 e in the median, and by about 0.3 e at most, in perchlorates, where our DFT code's match a calculation with all the electrons."}, "notes": ["Sites are numbered by element in the order of the structure's list, and are given only where an element's atoms differ by 0.05 e or more.", "A Bader charge is not an oxidation state: in a salt it's usually smaller, and in an alloy it also counts how the atoms share the space.", "Our own script averages the atoms' charges, and gives any maximum of the density on a bond between two like atoms of a non-metal or metalloid to those atoms.", "Electrons between the atoms, as in an electride, count as an atom's unless the density has a maximum there."], "structure": {"cell": {"a": 17.433, "b": 7.971, "c": 8.048}, "sites": [["Ca", "4a", 0, 0, 0], ["Ca", "16g", 0.1216, 0.1854, 0.315], ["Mg", "8d", 0.2241, 0, 0], ["Ga", "8f", 0, 0.108, 0.6102]], "relaxed_in": "r²SCAN", "starting_structure": "a calculated one from the Alexandria database"}, "values": {"mean_charges_e": {"Ca": 1.25, "Mg": -1.29, "Ga": -1.84}, "charges_of_unlike_sites_e": {"Ca1": 1.21, "Ca2": 1.26}, "mean_basin_volumes_Å3": {"Ca": 18.0, "Mg": 52.8, "Ga": 42.0}}, "ground_state": {"method": "r²SCAN", "program": "our DFT code", "energy_above_hull_meV_per_atom": 111, "magnetic_order": "none"}, "run_times": {"this_property": ["Our DFT code, r²SCAN single point with Bader charges (18 atoms, 162 k-points): 25 s on 16 vCPUs (Intel Xeon)."]}}